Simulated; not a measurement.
{"formula": "LaIr2P", "space_group": "P6_222", "property": "Bader charges", "method": {"name": "r²SCAN, with Bader's analysis of the density", "program": "our DFT code", "known_error": "In our tests on over 100 crystals, our DFT code's and VASP's mean charges of an element differed by 0.01 e in the median, and by about 0.3 e at most, in perchlorates, where our DFT code's match a calculation with all the electrons."}, "notes": ["A Bader charge is not an oxidation state: in a salt it's usually smaller, and in an alloy it also counts how the atoms share the space.", "Our own script averages the atoms' charges, and gives any maximum of the density on a bond between two like atoms of a non-metal or metalloid to those atoms.", "Electrons between the atoms, as in an electride, count as an atom's unless the density has a maximum there.", "The values leave out spin–orbit coupling."], "structure": {"cell": {"a": 6.065, "c": 7.085}, "sites": [["La", "3c", 0.5, 0, 0], ["Ir", "6i", 0.13, 0.26, 0], ["P", "3d", 0.5, 0, 0.5]], "relaxed_in": "r²SCAN", "starting_structure": "a calculated one, made by putting other elements into a structure from the Materials Project or the Crystallography Open Database and relaxing it with the learned potential PET-OMat"}, "values": {"mean_charges_e": {"La": 1.61, "Ir": -0.69, "P": -0.24}, "mean_basin_volumes_Å3": {"La": 20.2, "Ir": 19.9, "P": 15.3}}, "ground_state": {"method": "r²SCAN", "program": "our DFT code", "energy_above_hull_meV_per_atom": 0, "magnetic_order": "none"}, "run_times": {"this_property": ["Our DFT code, r²SCAN single point with Bader charges (12 atoms, 448 k-points): 42 s on 4 vCPUs (AMD EPYC)."]}}